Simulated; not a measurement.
{"formula": "Ti4VIr3", "space_group": "Pmmm", "property": "electric field gradients and quadrupole couplings", "method": {"name": "r²SCAN", "program": "dft", "known_error": "These runs use the DFT code's usual PAW data, as the ground state did."}, "notes": ["The gradients are for atoms at rest. Vzz is the tensor's principal value of largest size. A coupling is the size of eQVzz/h, for the isotope's tabulated quadrupole moment Q (Stone, IAEA, INDC(NDS)-0833, 2021). A site's number counts its element's sites in the structure's order.", "Spin–orbit coupling is left out, which can move the gradients at and beside Ir. In our tests it moved some heavy elements' by next to nothing, and Bi's in Bi₂Se₃ by over half.", "The gradients are those of the magnetic state, whose order, uneven filling of the orbitals or slight distortion can give a site a gradient or an asymmetry that the structure's symmetry forbids. Where it makes a site's atoms differ, the largest is given. An NQR line leaves out the hyperfine field of that order, which would split it.", "The remaining notes are on the crystal's structure and ground state.", "r²SCAN can give a metal moments that are too large, or that the real one lacks, and can choose the wrong order."], "caution": "Some of these results are doubtful; see the notes after them.", "structure": {"cell": {"a": 3.084, "b": 4.386, "c": 8.708}, "sites": [["Ti", "1a", 0, 0, 0], ["Ti", "1c", 0, 0, 0.5], ["Ti", "2r", 0, 0.5, 0.2425], ["V", "1f", 0.5, 0.5, 0], ["Ir", "1h", 0.5, 0.5, 0.5], ["Ir", "2s", 0.5, 0, 0.2526]], "relaxed_in": "r²SCAN", "starting_structure": "a calculated one from the Alexandria database"}, "values": {"sites": {"Ti1": {"Vzz_1e21_V_per_m2": 0.68, "asymmetry": 0.52, "isotope": "49Ti", "quadrupole_coupling_size_MHz": 4.05, "highest_NQR_line_MHz": 0.843}, "Ti2": {"Vzz_1e21_V_per_m2": -0.93, "asymmetry": 0.44, "isotope": "49Ti", "quadrupole_coupling_size_MHz": 5.58, "highest_NQR_line_MHz": 1.17}, "Ti3": {"Vzz_1e21_V_per_m2": -0.34, "asymmetry": 0.95, "isotope": "49Ti", "quadrupole_coupling_size_MHz": 2.05, "highest_NQR_line_MHz": 0.397}, "V": {"Vzz_1e21_V_per_m2": -5.11, "asymmetry": 0.01, "isotope": "51V", "quadrupole_coupling_size_MHz": 6.42, "highest_NQR_line_MHz": 1.38}, "Ir1": {"Vzz_1e21_V_per_m2": 6.14, "asymmetry": 0.07, "Vzz_axis": "along a", "isotope": "191Ir", "quadrupole_coupling_size_MHz": 121, "highest_NQR_line_MHz": 60.6}, "Ir2": {"Vzz_1e21_V_per_m2": 13.7, "asymmetry": 0.03, "Vzz_axis": "along a", "isotope": "191Ir", "quadrupole_coupling_size_MHz": 271, "highest_NQR_line_MHz": 136}}}, "ground_state": {"method": "r²SCAN", "program": "dft", "energy_above_hull_meV_per_atom": 42, "magnetic_order": "ferromagnetic", "kind_of_order_is_decided_in_this_method": false}, "notes_on_the_results": {"notes": ["By Löwdin's projections in the DFT code, Ir1's d orbitals hold 8.01 electrons, and dxy + dx²−y² − (dxz + dyz)/2 − dz² is −0.04, with z along the axis of Vzz; Ir2's d orbitals hold 7.98 electrons, and dxy + dx²−y² − (dxz + dyz)/2 − dz² is +0.01, with z along the axis of Vzz. These counts move charge from anions to cations, so they compare only between sites with like neighbours, and to about 0.03 electron. A positive imbalance makes Vzz more positive, but uneven p orbitals, which aren't counted, often outweigh it.", "The gradient at Ir1 and Ir2 is less sure than the known error says.", "At Ti1, Ti2, Ti3 and V, a coarser mesh of k-points may change the gradient by up to a quarter, or by 0.04 × 10²¹ V/m² where it is small.", "Where the asymmetry is near 1, Vzz's sign and axis say little.", "The remaining notes are on the crystal's structure and ground state.", "Another structure of this formula, one built by analogy with a form of Ti₄MoIr₃, in space group I4/mmm, lies 37 meV per atom below the crystal.", "The magnetic order is undecided, since the lowest states are too close to rank with confidence."]}, "run_times": {"this_property": ["r²SCAN single point with electric field gradients (8 atoms, 3,328 k-points, spin-polarised): 3.6 min on 16 vCPUs (Intel Xeon).", "r²SCAN single point with electric field gradients on a coarser k-mesh as a check (8 atoms, 1,584 k-points, spin-polarised): 1.8 min on 16 vCPUs (Intel Xeon).", "r²SCAN single point (8 atoms, 704 k-points, spin-polarised): 43 s on 16 vCPUs (AMD EPYC).", "Together these used 99 vCPU-minutes."]}}